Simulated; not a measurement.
{"formula": "Na2In2TeS6", "space_group": "C2/m", "property": "band gap", "method": {"name": "HSE06, without phonons or spin–orbit coupling, but for the values that name the coupling", "program": "dft", "known_error": "In our tests on 150 semiconductors to which it gave 1 to 4 eV, HSE06 missed the measured gap by 0.3 eV on average, and was up to about 1 eV too narrow in ionic ones."}, "notes": ["HSE06's band edges were sought on its k-mesh, at points where the ground state's bands lie at or near their edges, and where its own levels pointed to a narrower gap. So a place that symmetry doesn't fix is usually taken from those bands, and is only rough.", "The change that spin–orbit coupling makes to the gap is from HSE06 made self-consistent with it.", "In our tests on 16 gaps under 4 eV, HSE06 with the coupling was 0.2 eV narrower than measured on average, and it can be 1 eV narrower in an ionic crystal.", "Coordinates of k are in the reciprocal axes of the conventional cell."], "structure": {"cell": {"a": 6.607, "b": 11.413, "c": 7.135, "beta": 107.73}, "sites": [["Na", "4g", 0, 0.164, 0], ["In", "4h", 0, 0.3322, 0.5], ["Te", "2c", 0, 0, 0.5], ["S", "4i", 0.2659, 0, 0.2826], ["S", "8j", 0.2368, 0.1694, 0.7194]], "relaxed_in": "r²SCAN", "starting_structure": "a calculated one from the Alexandria database"}, "values": {"band_gap_eV": 2.16, "gap_type": "indirect", "valence_top_at": "near k = (0.25, 0.08, 0.19)", "conduction_bottom_at": "near k = (0.6, 0, −0.57)", "least_direct_gap_eV": 2.64, "least_direct_gap_at": "zone-boundary point k = (0, 0, 0.5)", "band_gap_with_spin_orbit_eV": 2.1, "least_direct_gap_with_spin_orbit_eV": 2.5}, "ground_state": {"method": "r²SCAN", "program": "dft", "energy_above_hull_meV_per_atom": 32, "band_gap_eV": 1.78, "band_gap_with_spin_orbit_eV": 1.73, "magnetic_order": "none"}, "run_times": {"this_property": ["HSE06 single point with band energies, 2 runs (11 atoms): 17 s (18 k-points, bands at 2 k-points) and 18 s (36 k-points, bands at 10 k-points) on 16 vCPUs (Intel Xeon).", "HSE06+SOC single point with band energies (11 atoms, 18 k-points, bands at 2 k-points): 73 s on 16 vCPUs (AMD EPYC).", "Together these used 29 vCPU-minutes."]}}